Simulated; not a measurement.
{"formula": "UCo2Ge2", "space_group": "I4/mmm", "property": "optical response and colour of a metal", "method": {"name": "r²SCAN", "program": "dft", "known_error": "In our tests on 21 metals, its reflectance near 633 nm missed the measured one by 4 percentage points in the median, but by 19 to 28 in copper, TiN and AuAl₂, and in an earlier test by 38 in VN."}, "notes": ["The spectrum is that of independent particles, without local fields or spin–orbit coupling. The free electrons' damping isn't calculated, but taken as 0.1 eV. The transitions between bands are smeared by 0.1 eV, and their lifetimes, which would smooth peaks and dips, are left out.", "A reflectance is a flat surface's at normal incidence, and the colour is that of its mirror reflection in daylight. They and ε are means over polarisations. The film is free-standing and has that mean ε, and the sunlight is AM1.5G. The sphere is far smaller than the wavelength, and a value for a range is a mean over photon energy.", "These are the figures of the magnetic order that is given, and can change much with that order. The plasma energy and colour can be far off if the moments are false. Correlation, which makes the electrons of a narrow f band heavier, is left out, so the real plasma energies are probably lower. r²SCAN misplaces the f levels of uranium, so the transitions from or to them are unreliable.", "The lowest plasmon is taken as the first energy at which ε₁ rises through zero with an ε₂ under 2, or under 5 if that zero is sharp. The strongest peak of energy loss can lie far higher. Over 8 eV ε₁ often grazes zero, so the plasmon can be many eV wide, and another zero could have counted. Its energy hasn't been tested against measurement.", "The remaining notes are on the crystal's structure and ground state.", "A partly filled 5f shell has several states in r²SCAN, and a calculation can end in one that is up to 0.1 eV per atom above the lowest, with another gap and another ranking of the magnetic orders. In our tests, r²SCAN's volumes for metals with moments on uranium ran from 4% too small to 7% too large.", "DFT can miss strong correlation in the 5f bands of uranium, so the real states at the Fermi level may be quite different.", "r²SCAN can give a metal moments that are too large, or that the real one lacks, and can choose the wrong order."], "caution": "The crystal's structure or ground state is in some doubt; see the notes after the results.", "values": {"unscreened_plasma_energy_of_free_electrons_eV": 3.99, "least_unscreened_plasma_energy_over_polarisations_eV": 3.71, "polarisation_of_plasmon_and_onset": "along c", "lowest_plasmon_eV": 16.76, "interband_onset_eV": null, "reflectance_percent": {"450 nm": 44, "550 nm": 45, "633 nm": 48, "650 nm": 48}, "permittivity_at_633_nm": {"ε1": 3.5, "ε2": 16}, "interband_ε2": {"0.5 eV": 23, "0.75 eV": 28, "1 eV": 27, "1.25 eV": 21, "1.5 eV": 19, "2 eV": 16, "3 eV": 9.2, "5 eV": 11}, "colour_CIELAB": {"L*": 73, "a*": 1, "b*": 2, "C*": 3}, "sunlight_absorbed_by_an_opaque_piece_percent": 50, "daylight_through_a_10_nm_film_percent": 30, "width_of_hyperbolic_range_eV": 0.0, "absorption_of_a_small_sphere_in_water_um2_per_um3": {"400 to 700 nm": 17, "700 to 1350 nm": 6.5}, "mean_interband_ε2_from_800_to_2500_nm": 24}, "structure": {"cell": {"a": 4.116, "c": 9.454}, "sites": [["U", "2a", 0, 0, 0], ["Co", "4d", 0, 0.5, 0.25], ["Ge", "4e", 0, 0, 0.3677]], "relaxed_in": "r²SCAN", "starting_structure": "a measured one from the Crystallography Open Database"}, "ground_state": {"method": "r²SCAN", "program": "dft", "energy_above_hull_meV_per_atom": 0, "magnetic_order": "ferrimagnetic"}, "notes_on_the_results": {"notes": ["The free electrons' plasma energy is 3.99 eV (3.7 across c and 4.5 along c). The plasmon is given for light polarised along c, where the crystal conducts best. That polarisation's ε₁ first rises through zero at 1.15 eV, but with an ε₂ of 19 that is too damped to count as a plasmon. The lowest zero that is sharp, or has little loss, is the plasmon at 16.76 eV.", "Up to 8 eV, the mean ε₂ of the transitions between bands has local peaks of 28 at 0.8 eV and 12 at 5.5 eV. For light polarised along c, the ε₂ of the transitions between bands is already over 1 at 0.3 eV, the lowest energy that is looked at, so no onset is given. A clear window, in which it stays under 1 just above the plasmon, is looked for only where the plasmon lies under 5 eV.", "At 633 nm, by axis, ε is 5.3 + 17i across c and −0.15 + 15i along c. Depending on the polarisation, it reflects 47% across c and 50% along c, a contrast of 3 points.", "Between 0.5 and 5 eV, a small sphere of it in water absorbs with its most prominent peak at 3.16 eV, where its cross-section for each volume is 26 μm² per μm³ and ε is 1.6 + 8.0i for the polarisation that absorbs most. By 5 eV that cross-section has risen further, to 36. The sphere's plasmon needs ε₁ near −3.5 and a small ε₂.", "From 5.98 eV to 6.56 eV, ε₁ is negative for one polarisation and positive for another, and that is the widest of several such stretches. But to count as hyperbolic it has to be larger in size than ε₂ in both, and no such range is 0.05 eV wide. Within that stretch it comes nearest at 6.19 eV, where ε is −1.8 + 12i across c and 1.6 + 10i along c.", "The remaining notes are on the crystal's structure and ground state.", "The ground state's moments on uranium are the spins alone, without the orbital moments that spin–orbit coupling brings. The real moments on uranium, and their order, may be quite different, and in many such metals they vanish."]}, "run_times": {"this_property": ["r²SCAN single point with independent-particle optics (5 atoms, 1,152 k-points, 47 empty bands, k·p interpolation between the k-points, spin-polarised): 53 min on 4 vCPUs (AMD EPYC)."]}}